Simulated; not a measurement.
{"formula": "Sn6SiO8", "space_group": "P6_3mc", "property": "band gap", "method": {"name": "HSE06, without phonons or spin–orbit coupling, but for the values that name the coupling", "program": "dft", "known_error": "In our tests on 31 oxides and halides of Zn, Cd, Ga, In, Ge, Sn or Sb, HSE06's gap was nearly always narrower than the measured one, by 0.55 eV on average."}, "notes": ["The change that spin–orbit coupling makes to the gap is from HSE06 made self-consistent with it."], "values": {"band_gap_eV": 2.54, "gap_type": "direct", "valence_top_at": "M", "conduction_bottom_at": "M", "least_direct_gap_eV": 2.54, "band_gap_with_spin_orbit_eV": 2.52, "gap_type_with_spin_orbit": "indirect, but nearly direct", "least_direct_gap_with_spin_orbit_eV": 2.54}, "structure": {"cell": {"a": 7.321, "c": 11.847}, "sites": [["Sn", "6c", 0.1723, 0.8277, 0], ["Sn", "6c", 0.4941, 0.5059, 0.2424], ["Si", "2b", "1/3", "2/3", 0.499], ["O", "2b", "1/3", "2/3", 0.3601], ["O", "2b", "1/3", "2/3", 0.9782], ["O", "6c", 0.1933, 0.8067, 0.1744], ["O", "6c", 0.4559, 0.5441, 0.546]], "relaxed_in": "r²SCAN", "starting_structure": "a measured one from the Crystallography Open Database"}, "ground_state": {"method": "r²SCAN", "program": "dft", "energy_above_hull_meV_per_atom": 45, "band_gap_eV": 2.09, "band_gap_with_spin_orbit_eV": 2.07, "magnetic_order": "none"}, "notes_on_the_results": {"notes": ["The valence bands are as high at Γ, to within 0.01 eV."]}, "run_times": {"this_property": ["HSE06 single point (30 atoms, 32 k-points): 2.6 min on 16 vCPUs (Intel Xeon).", "HSE06 single point with band energies (30 atoms, 18 k-points, bands at 1 k-point): 2.4 min on 16 vCPUs (Intel Xeon).", "HSE06+SOC single point with band energies (30 atoms, 18 k-points, bands at 1 k-point): 20 min on 16 vCPUs (AMD EPYC).", "Together these used 6.8 vCPU-hours."]}}